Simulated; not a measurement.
{"formula": "LiSrAlF6", "space_group": "P-31c", "property": "effective masses", "method": {"name": "r²SCAN without spin–orbit coupling or phonons, as the bare bands' conductivity masses, averaged over each edge's carriers at 300 K", "program": "The DFT code and BoltzTraP2 26.3.1", "known_error": "We have no test on bands as narrow as its holes', whose masses depend strongly on the functional, and whose real carriers often hop as small polarons, while in our tests the electrons' masses of 12 semiconductors were 8% off HSE06's."}, "notes": ["A carrier's mass is the harmonic mean over directions.", "The distance to the next band is the least at one k-point, among the states within 0.1 eV of the edge.", "Coordinates of k are in the reciprocal axes of the conventional cell.", "The remaining notes are on the crystal's structure and ground state.", "The gap of a halide in r²SCAN is typically 25 to 35% too narrow, by our tests."], "values": {"electron_mass_mₑ": 0.59, "electron_masses_by_direction_mₑ": {"in the ab plane": 0.59, "along c": 0.6}, "electron_density_of_states_mass_mₑ": 0.59, "effective_density_of_conduction_states_at_300_K_per_cm3": 1.1e+19, "conduction_bottom_at": "Γ", "distance_to_the_next_conduction_band_eV": 1.06, "hole_mass_mₑ": 22, "hole_masses_by_direction_mₑ": {"in the ab plane": 26, "along c": 16}, "hole_density_of_states_mass_mₑ": 32, "effective_density_of_valence_states_at_300_K_per_cm3": 4.6e+21, "valence_top_at": "near k = (0.21, 0.21, 0.33)", "distance_to_the_next_valence_band_eV": 0.0}, "structure": {"cell": {"a": 5.06, "c": 10.295}, "sites": [["Li", "2c", "1/3", "2/3", 0.25], ["Sr", "2b", 0, 0, 0], ["Al", "2d", "2/3", "1/3", 0.25], ["F", "12i", 0.029, 0.3862, 0.6491]], "relaxed_in": "r²SCAN", "starting_structure": "a calculated one from the Materials Project"}, "ground_state": {"method": "r²SCAN", "program": "dft", "energy_above_hull_meV_per_atom": 0, "magnetic_order": "none"}, "notes_on_the_results": {"notes": ["The interpolation failed our checks on a uniform k-mesh of 256 points, so these masses are from one of 726, with any finer points near the band edges."]}, "run_times": {"this_property": ["r²SCAN single point with band energies, 4 runs (18 atoms, 48 k-points): from 7 s (bands at 1 k-point) to 16 s (bands at 49 k-points) on 4 vCPUs (AMD EPYC), summing to 43 s.", "r²SCAN single point with band energies, 8 runs (18 atoms, 48 k-points): from 8 s (bands at 84 k-points) to 31 s (bands at 520 k-points) on 16 vCPUs (AMD EPYC), summing to 2.5 min.", "BoltzTraP2, band interpolation and Boltzmann transport, 2 runs (18 atoms, 13 bands): 8 s (234 irreducible k-points) and 17 s (1,327 irreducible k-points) on 4 vCPUs (AMD EPYC).", "Together these used 44 vCPU-minutes."]}}